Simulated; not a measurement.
{"property": "binding of a point defect to a dislocation", "host": "Si", "host_structure": "diamond-cubic", "dislocation": "perfect screw dislocation", "burgers_vector": "1/2⟨110⟩, 3.85 Å long", "line": "⟨110⟩", "form": "glide set, reconstructed with a double period, which in r²SCAN lies 0.08 eV/Å above the lowest form found", "defect": "interstitial Ar", "series": ["Interstitials at the perfect screw dislocation (glide set) in Si, by defect", "Interstitial Ar at the dislocations of Si, by dislocation", "Interstitial Ar at the perfect screw dislocation (glide set) in diamond-cubic elements, by host"], "definition": "The defect's energy in the perfect crystal less that at its best place found at the core, each over the same cell without it, so that a positive value means attraction. The defect is defined by the atoms added and removed, and may take any shape. The main value has the Fermi level at the middle of each method's own gap, and on each side the charge that HSE06 makes stable there, among those found. The cores' own bands keep their filling.", "cell": "A periodic cell of 576 atoms, 15.4 Å long along the line, has two straight dislocations of opposite sign. Each lies 19 Å from the nearest other, and the cell was strained to cancel its mean stress, except along the line. They were begun undissociated, and the cell is too small for widely split partials. One dislocation takes the defect.", "method": "Plane-wave PAW DFT in our DFT code, at 0 K, with no vibrations or spin–orbit coupling. Every run has a cutoff of 330 eV (the middle of its fade, and below the program's default for many elements) and Gaussian smearing of 0.01 eV. r²SCAN relaxed the structures, at its own lattice. The values in HSE06 and a dielectric-dependent r²SCAN hybrid (8.5% exact exchange, which is 1/ε∞ in r²SCAN) are single points on those. Each supercell's energy follows our DFT code's search for lower electronic states, magnetic ones included. The reference is a perfect supercell of 576 atoms with the same length along the line. Forces are under 0.02 eV/Å, at the k-point (¼, ¼, ¼). Charged cells have Kumagai and Oba's correction, with r²SCAN's static permittivity (a mean of 11.7), and the two cells are aligned by the potential at the atoms farthest from the cores. A charge counts only where our own test finds its carriers bound to the defect, and not spread through the cell or along a core. A carrier that only a hybrid's own relaxation would trap is missed.", "search": "At the core the learned potential PET-MAD made 96 relaxations, from unlike hollows and other places and from random leaps. At each charge of the main search another learned potential relaxed 76 starts. DFT relaxed 6 structures: the lowest of those, and at other charges its own lowest. The perfect crystal was searched likewise, with 14 in DFT.", "known_errors": "This kind of calculation missed its small check against measurements. In Si, r²SCAN binds neutral O 44% and neutral B 90% more strongly than measured, and neutral Au 53% more weakly, though measurements average over sites. A weaker check of sites, mostly against images of nitride alloys, passed with 9 of 10: in eight cases in GaN, AlN and diamond (four from one experiment) r²SCAN puts the solute on the observed side of the core, as its size alone would, and in GaN it picks the dislocation that gathers more Al, but not the one that gathers more Mg. Binding energies in other hosts, and the charge levels, are unchecked. In 15 repeats, a cell with 1.8 times the atoms changed r²SCAN's binding by 0.025 eV (3%) on average, and by up to 0.08 eV (20%) for a charged dopant in GaAs. In 5, a longer line changed it by 0.016 eV (1%) on average. In 29 random cases, two searches from different seeds, one twice as wide and neither with exchanges of atoms, gave main values within 0.05 eV in 25. For a vacancy and an interstitial in SiC they differed by 0.6 and 0.7 eV (19 and 66%). In 6 cases the energy at some charge differed by over 0.1 eV, so the other charges and the levels are less sure. On 67 bindings in 14 semiconductors, r²SCAN in VASP differed by 0.024 eV (2%) on average, and at most by 0.18 eV (43%), for Cu in InP. That leaves out five in which VASP ended in another spin state, and those in which it gave no value. In 58 tests of r²SCAN, PBEsol and RPBE on small cells, these settings gave forces within 0.5% of those at 600 eV with the default cores.", "doubts": ["Some of these results are doubtful; see the notes after them."], "charge": {"at_the_core": 0, "in_the_perfect_crystal": 0}, "binding_energy_eV": {"r²SCAN": 5.41, "HSE06": 5.41, "dielectric-dependent r²SCAN hybrid": 5.5}, "by_charge": {"+2": {"r²SCAN at the core": "leaves holes in a band", "r²SCAN in the perfect crystal": "4 Si at 2.40–2.95 Å, 0.0 μB, and metastable, as freeing carriers to a band gains 0.12 eV"}, "+1": {"r²SCAN at the core": "not calculated", "r²SCAN in the perfect crystal": "3 Si at 2.34–2.90 Å, 1.0 μB"}, "0": {"r²SCAN at the core": "12 Si at 2.95–3.64 Å, 0.0 μB", "r²SCAN in the perfect crystal": "10 Si at 2.55–2.83 Å, 0.0 μB"}, "−1": {"r²SCAN at the core": "not calculated", "r²SCAN in the perfect crystal": "5 Si at 2.55–3.11 Å, 1.0 μB"}, "−2": {"r²SCAN at the core": "leaves electrons in a band", "r²SCAN in the perfect crystal": "8 Si at 2.70–3.20 Å, 0.0 μB, and metastable, as freeing carriers to a band gains 0.11 eV"}}, "charge_levels": {"about": "Transitions between the charges that count, in eV above the perfect crystal's valence edge, so with no shallow, hydrogen-like ones. HSE06 has only the charges that r²SCAN makes stable, or nearly so, in or near its gap, at the core or in the crystal. The core's are given only within the window in which the clean core stays neutral, as judged by the clean array's bands and by opening a bond to trap two carriers.", "r²SCAN": {"crystal's_gap": 0.77, "in_the_perfect_crystal": {"+1/0": 0.21, "0/−1": 0.75}, "window": [0.21, 0.57], "at_the_core": "none found", "binding_eV_with_the_Fermi_level_at_the_window's_ends": [5.41, 5.41]}, "HSE06": {"crystal's_gap": 1.15, "in_the_perfect_crystal": {"+2/+1": 0.14, "+1/0": 0.29}, "window": [0.22, 0.95], "at_the_core": "none found", "binding_eV_with_the_Fermi_level_at_the_window's_ends": [5.34, 5.41]}}, "by_place": {"about": "r²SCAN's binding at each unlike place that it relaxed, with the charge 0 there and in the perfect crystal.", "columns": ["x from the core's middle (Å)", "y", "the clean site's volume (% over the crystal's)", "nearest atoms", "binding (eV)"], "rows": [[1.9, 2.7, 2.0, "12 Si at 2.95–3.64 Å"], [4.1, 0.5, 0.0, "11 Si at 2.75–3.31 Å", 3.74], [0.1, -0.1, 4.7, "12 Si at 3.01–3.74 Å", 3.56], [-1.2, 0.8, 4.7, "11 Si at 2.79–3.44 Å", 2.83]]}, "structures_in_r²SCAN": {"about": "Of the main states. Atoms are given in Å from the guest, with z along the line, and at the core y normal to {111}. The crystal's nearest neighbours are 2.36 Å apart. An interstitial's clean site is the six nearest atoms of the clean cell. A Löwdin charge depends on its basis, and suits only a comparison of the two places.", "clean_core": {"period_ang": 7.7, "in_7.70_ang_of_line": {"rings_of_3_4_5_or_7_atoms": {"5": 4, "7": 8}, "atoms_without_their_four_usual_neighbours": {}}, "shortest_and_longest_bonds_ang": {"Si–Si": [2.29, 2.52]}, "least_and_greatest_bond_angle_deg": [92, 126]}, "at_the_core": {"ang_from_the_core's_middle": 3.3, "clean_site's_Voronoi_volume_percent_over_the_crystal's": 2.0, "electron's_potential_energy_at_the_clean_site_over_the_far_atoms'_eV": -0.1, "nearest_atoms": "12 Si at 2.95–3.64 Å", "host_atoms_that_moved_over_0.3_bonds": 4, "Lowdin_charge_e": 0.12, "moment_added_to_the_cell_muB": 0.0, "atoms": ["Ar 0.00 0.00 0.00", "Si 1.19 -0.20 -2.69", "Si -0.71 1.12 2.66", "Si 1.20 -0.21 2.90", "Si -0.74 1.10 -2.89", "Si -2.74 0.22 1.90", "Si 1.00 -2.46 -2.07", "Si -2.73 0.19 -1.98", "Si 1.08 -2.42 2.09", "Si 3.08 0.80 -1.61", "Si -0.41 3.24 1.58", "Si -2.70 -2.08 -1.25", "Si -2.71 -2.06 1.31", "Si 2.01 -3.10 0.00", "Si -3.76 1.07 -0.05", "Si 3.20 0.84 2.40", "Si -0.42 3.36 -2.42", "Si 4.16 0.04 0.36", "Si -1.08 -3.20 2.51"]}, "in_the_perfect_crystal": {"nearest_atoms": "10 Si at 2.55–2.83 Å", "host_atoms_that_moved_over_0.3_bonds": 0, "Lowdin_charge_e": 0.3, "moment_added_to_the_cell_muB": 0.0, "relaxation_volume_from_the_cell's_pressure_ang3": 25.0, "atoms": ["Ar 0.00 0.00 0.00", "Si -2.40 -0.85 0.00", "Si 0.01 2.55 0.00", "Si 1.21 -0.85 2.07", "Si 1.21 -0.85 -2.07", "Si -2.30 1.63 0.00", "Si 1.16 1.63 1.99", "Si 1.16 1.63 -1.99", "Si -1.15 -1.64 1.99", "Si -1.15 -1.64 -1.99", "Si 2.31 -1.63 0.00"]}}, "notes_on_the_results": {"doubts": ["Atoms over two bonds from the defect moved by up to 1.5 Å, so the core has shifted or been rebuilt, and the value holds for one defect in each 15 Å of line."]}, "run_times": ["r²SCAN relaxation of the host alone in the dipole's cell, with a search for lower electronic states, in our DFT code (576 atoms): 301 s on 32 vCPUs (AMD EPYC).", "a search of a defect's sites and shapes, with the learned potential PET-MAD, 2 runs (576 atoms): 258 to 321 s each on 16 vCPUs (AMD EPYC, Intel Xeon).", "r²SCAN relaxation of the defect in the dipole's cell, with a search for lower electronic states, in our DFT code, 6 runs (577 atoms): 26 to 116 s each on one H100.", "relaxations with a learned potential, and not DFT, 8 runs (577 atoms): 4 to 18 s each on one shared H100.", "r²SCAN relaxation of the host after the guest has left, in the dipole's cell, with a search for lower electronic states, in our DFT code, 2 runs (576 atoms): 26 to 33 s each on one H100.", "HSE06 single point of the defect in the dipole's cell, with a search for lower electronic states, in our DFT code (577 atoms): 46 s on one H100.", "HSE06 single point of the host alone in the dipole's cell, with a search for lower electronic states, in our DFT code (576 atoms): 44 s on one H200.", "r²SCAN relaxation of carriers that the clean core traps, in the dipole's cell, with a search for lower electronic states, in our DFT code, 2 runs (576 atoms): 362 to 719 s each on 32 vCPUs (AMD EPYC).", "dielectric-dependent r²SCAN hybrid single point of the defect in the dipole's cell, with a search for lower electronic states, in our DFT code (577 atoms): 59 s on one H100.", "dielectric-dependent r²SCAN hybrid single point of the host alone in the dipole's cell, with a search for lower electronic states, in our DFT code (576 atoms): 59 s on one H200.", "r²SCAN relaxation of the host alone in the perfect supercell, with a search for lower electronic states, in our DFT code (576 atoms): 321 s on 32 vCPUs (AMD EPYC).", "r²SCAN relaxation of the defect in the perfect supercell, with a search for lower electronic states, in our DFT code, 14 runs (577 atoms): 27 to 116 s each on one H100.", "HSE06 single point of the defect in the perfect supercell, with a search for lower electronic states, in our DFT code, 5 runs (577 atoms): 46 to 53 s each on one H100.", "HSE06 single point of the host alone in the perfect supercell, with a search for lower electronic states, in our DFT code (576 atoms): 47 s on one H100.", "dielectric-dependent r²SCAN hybrid single point of the defect in the perfect supercell, with a search for lower electronic states, in our DFT code (577 atoms): 67 s on one H100.", "dielectric-dependent r²SCAN hybrid single point of the host alone in the perfect supercell, with a search for lower electronic states, in our DFT code (576 atoms): 56 s on one H200."]}